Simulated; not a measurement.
{"formula": "SrCo3(PO4)3", "space_group": "Imma", "property": "refractive index and optical absorption", "method": {"name": "r²SCAN+U by independent particles, moved to HSE06's gap, without excitons, local fields, phonons or spin–orbit coupling", "program": "dft", "known_error": "We have no test on magnets, and in our tests on 54 other crystals with direct gaps over 1.2 eV, it missed the refractive index measured below the gap by 3% on average."}, "notes": ["HSE06 can hold up moments and open a false gap in a compound that is really a metal, as many with one d electron or a mixed valence are.", "The onsets share the error of HSE06's gap. In our tests on 44 magnetic insulators of 3d metals, HSE06 missed the measured gap, mostly an edge of absorption, by 0.7 eV on average, and was usually too wide.", "The remaining notes are on the crystal's structure and ground state.", "In our tests on oxides, the gap in r²SCAN with a U missed measured ones by 0.5 eV on average, and was about as often too wide as too narrow.", "r²SCAN+U can choose the wrong magnetic order, or give one to a crystal that really has none."], "caution": "Some of these results are doubtful; see the notes after them.", "structure": {"cell": {"a": 10.361, "b": 13.278, "c": 6.549}, "sites": [["Sr", "4e", 0, 0.25, 0.4054], ["Co", "4a", 0, 0, 0], ["Co", "8g", 0.25, 0.6328, 0.25], ["P", "4e", 0, 0.25, 0.914], ["P", "8g", 0.25, 0.072, 0.25], ["O", "8h", 0, 0.1564, 0.0501], ["O", "8i", 0.1177, 0.25, 0.7676], ["O", "16j", 0.1385, 0.0052, 0.798], ["O", "16j", 0.209, 0.1354, 0.4322]], "relaxed_in": "r²SCAN+U (U = 2.3 eV on Co)", "starting_structure": "a guess, made by putting other elements into another crystal's structure, and relaxing or resizing it with learned potentials"}, "values": {"refractive_index_at_long_wavelengths": 1.89, "electronic_permittivity": 3.57, "refractive_index_at_589_nm": 2.36, "refractive_index_at_589_nm_by_polarisation": {"along a": 2.8, "along b": 2.05, "along c": 2.17}, "birefringence_at_long_wavelengths": 0.135, "birefringence_at_589_nm": 0.75, "abbe_number": null, "onset_of_direct_absorption_at_1_per_μm_eV": 1.83, "onset_above_band_gap_eV": 0.31, "onset_of_direct_absorption_at_10_per_μm_eV": 2.14, "direct_absorption_at_589_nm_per_μm": 6.2, "efficiency_of_an_ideal_solar_cell_0.5_μm_thick_by_direct_absorption_percent": 22.6}, "ground_state": {"method": "r²SCAN+U", "program": "dft", "energy_above_hull_meV_per_atom": 0, "magnetic_order": "antiferromagnetic", "kind_of_order_is_decided_in_this_method": false}, "notes_on_the_results": {"notes": ["Every transition is moved up by 0.98 eV, which makes the least direct gap 1.52 eV, as in HSE06. That is also its band gap.", "The transition across r²SCAN+U's least direct gap is forbidden or nearly so: its Kane energy 2|p|²/m is under 0.01 eV. No transition at that point up to 3.0 eV higher has a mean Kane energy of 1 eV.", "Direct absorption that is under 1 per μm, but can still matter in a thick piece, begins at the least direct gap of 1.52 eV.", "Some polarisation reaches 1 per μm at 1.81 eV, and at 1.95 eV all of them do, a spread of 0.14 eV. By axis, it is first reached at 1.95 eV along a, 1.87 eV along b and 1.81 eV along c.", "Up to 9 eV, the mean ε₂, smoothed by 0.1 eV, has peaks of 2.6 at 2.4 eV, 0.89 at 3.3 eV, 0.77 at 5.6 eV and 0.79 at 6.1 eV.", "Light of 589 nm lies above the direct gap, so the index there is the real part of a complex one, which we haven't tested and which can change fast with the wavelength. The mean index doesn't rise from 656 nm to 486, where it is 2.17 and 1.49, so it has no Abbe number.", "Sunlight (AM1.5G) offers 28.2 mA/cm² above the band gap of 1.52 eV, of which a film 500 nm thick on a mirror, with no reflection at its front, absorbs 20.2. With only the radiative loss of a perfect absorber with that gap, a film's efficiency would be 22.6%. That is as uncertain as the absorption near the edge.", "The shift exceeds the gap that it corrects, so the strength of the absorption near the edge is uncertain. Where that absorption is strong, the index is uncertain too, even at long wavelengths. In a magnet one shift for all transitions is crude, and those within an ion's own shell, which colour many such crystals, are missing."]}, "run_times": {"this_property": ["HSE06 single point with band energies (76 atoms, 4 k-points, bands at 6 k-points, spin-polarised): 95 s on 32 vCPUs (AMD EPYC).", "r²SCAN+U single point with independent-particle optics (76 atoms, 48 k-points, 12-point k-mesh for the optics, 579 bands, k·p interpolation between the k-points, spin-polarised): 6.7 min on 16 vCPUs (AMD EPYC).", "r²SCAN+U single point with independent-particle optics (76 atoms, 48 k-points, 1 k-point for the optics, 173 empty bands, spin-polarised): 5.3 min on 16 vCPUs (AMD EPYC).", "Together these used 4.0 vCPU-hours."]}}